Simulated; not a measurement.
{"material": "amorphous Si₄₅B₃₃Al₂₂ oxide", "family": "silicate glasses and oxynitrides", "design": {"base": "Si", "second": "B", "second_percent": 33, "third": "Al", "third_percent": 22, "fourth": null, "fourth_percent": 0, "nitrogen": 0}, "nominal_atomic_percent": {"Al": 8.07, "B": 12.11, "O": 63.3, "Si": 16.51}, "method": "One cell of this glass, which learned potentials quenched from the melt and DFT then relaxed. One cell's values scatter about the glass's. Springs kept the hot anions from pairing. So fast a quench leaves more disorder than a real glass has, and the composition may really crystallise or unmix. VASP then calculated the cells in r²SCAN+rVV10 at one k-point, without spin. A cell counts as relaxed if no force is over 0.15 eV/Å. A learned potential proposes how the ions follow a strain or a field, and directions in which it slides are pinned. That can leave one cell's modulus a fifth too high. The moduli are Voigt's averages, an upper bound. Neighbours are counted within 1.32 times the cation's usual distance to its three nearest anions, and their means are over the cations. The mean bond length averages each kind of bond's median. The formation energy is from the elements' crystals and molecules, whose runs had their own cutoff and k-meshes, with no correction. The electrons' responses are plain r²SCAN's. The spectrum is of independent electrons on a finer mesh, with the empty bands raised by HSE06's shift. Tauc's line is fitted where α is 30,000 to 200,000 per cm, and no gap is given where it ends well below the cells' lowest transitions. The index is at 633 nm, from ε∞ in a finite field, with that spectrum's dispersion.", "check_against_measurements": {"summary": "Against measurements on dense films and bulk glasses of oxides and oxynitrides, this method's mean error, and its root-mean-square error in a change, were: density 1% low and 5% (45 cases); Young's modulus 18% low and 21% (29 cases); index 1% high and 3% (34 cases); dielectric constant κ 3% low and 37% (76 cases); Tauc gap 13% low and 23% (31 cases, and 1 with no value). Over amorphous materials of all sorts, they were 1% high and 2% for 50 bond lengths, and 1% high and 13% for 53 coordination numbers. No formation energy or thermal conductivity was compared.", "properties": {"density": {"bar": "met", "least_change_taken_as_resolved": "12%"}, "Young's modulus": {"bar": "missed, with an error in a change of 21% (23% among films), against a bar of 11% and 64% for predicting no change", "least_change_taken_as_resolved": "26%"}, "refractive index": {"bar": "missed, with an error in a change of 4.1% among films, against a bar of 3.5% and 19% for predicting no change", "least_change_taken_as_resolved": "7%"}, "dielectric constant κ": {"bar": "missed, with an error in a change of 37% (45% among films), against a bar of 15% and 90% for predicting no change", "least_change_taken_as_resolved": "57%"}, "Tauc gap": {"bar": "missed, with an error in a change of 23%, against a bar of 9% and 39% for predicting no change", "least_change_taken_as_resolved": "26%"}, "mean bond length": {"bar": "missed, with an error in a change of 2.7% among films, against a bar of 2% and 22% for predicting no change", "least_change_taken_as_resolved": "4%"}, "mean coordination number": {"bar": "missed, with an error in a change of 13% (15% among films), against a bar of 10% and 69% for predicting no change", "least_change_taken_as_resolved": "17%"}}}, "atoms_in_the_cell": {"Al": 8, "B": 12, "O": 62, "Si": 16}, "density_g_per_cm3": 2.031, "youngs_modulus_gpa": 49.337, "mean_coordination": 3.694, "mean_bond_length_angstrom": 1.579, "formation_energy_ev_per_atom": -2.849, "bulk_modulus_gpa": 22.184, "shear_modulus_gpa": 21.843, "failures": [], "structure_from_the_learned_potential": {"cubic_cell_side_angstrom": 11.397, "positions_angstrom": {"Al": [[7.846, 7.49, 3.227], [1.522, 6.469, 6.533], [8.38, 4.06, 7.715], [11.243, 9.817, 3.682], [8.001, 5.319, 4.883], [9.949, 1.187, 7.604], [4.311, 0.786, 2.024], [2.661, 0.37, 10.685]], "B": [[6.256, 9.706, 7.006], [9.044, 3.11, 2.92], [6.572, 0.438, 5.582], [10.359, 7.166, 4.72], [11.152, 3.592, 7.984], [5.275, 4.216, 0.077], [0.563, 10.162, 0.737], [10.453, 5.345, 6.429], [10.694, 5.054, 2.631], [1.575, 9.032, 5.664], [3.018, 8.611, 10.015], [1.016, 1.635, 8.75]], "O": [[4.322, 2.474, 2.459], [2.266, 9.291, 9.109], [6.042, 4.431, 10.365], [0.883, 10.002, 2.185], [8.244, 5.125, 9.08], [1.34, 10.886, 0.0], [0.537, 5.284, 3.138], [4.255, 8.144, 9.675], [9.174, 1.875, 3.379], [7.41, 5.753, 2.997], [3.057, 1.383, 0.71], [6.969, 6.289, 5.868], [1.554, 9.881, 4.461], [10.909, 8.225, 4.177], [4.893, 4.04, 5.497], [9.925, 1.292, 5.883], [9.744, 7.438, 10.796], [2.019, 7.808, 5.502], [9.177, 4.942, 6.299], [5.657, 0.152, 1.188], [2.483, 8.308, 11.267], [11.325, 4.808, 7.311], [2.368, 6.252, 1.504], [6.593, 8.207, 4.111], [10.267, 5.777, 1.537], [11.027, 9.079, 9.091], [8.616, 7.877, 1.744], [0.058, 0.781, 8.337], [6.987, 9.704, 8.161], [3.357, 11.124, 2.993], [8.76, 9.838, 10.083], [6.724, 0.099, 10.124], [9.114, 6.755, 4.362], [1.006, 9.563, 6.79], [9.927, 4.134, 3.313], [10.812, 9.533, 0.382], [7.391, 3.71, 4.634], [6.569, 6.998, 10.114], [2.011, 3.69, 1.709], [5.704, 8.531, 6.581], [10.044, 10.938, 3.888], [5.806, 4.515, 1.309], [3.092, 8.554, 2.442], [0.834, 3.024, 8.491], [8.001, 5.622, 0.368], [1.104, 7.199, 8.028], [2.645, 5.228, 6.239], [9.861, 3.033, 8.024], [6.944, 3.356, 7.155], [8.584, 0.428, 8.285], [4.716, 7.222, 0.693], [2.144, 1.304, 9.371], [6.084, 9.283, 11.285], [7.738, 0.187, 4.91], [5.906, 1.623, 5.459], [3.139, 4.997, 3.704], [11.047, 6.378, 5.698], [4.565, 6.673, 5.05], [5.988, 10.856, 6.321], [4.128, 10.858, 10.546], [4.031, 3.726, 0.012], [8.172, 3.414, 1.887]], "Si": [[3.344, 2.901, 1.252], [9.218, 0.748, 4.561], [7.779, 10.755, 9.136], [7.31, 4.751, 1.751], [7.205, 5.536, 10.182], [5.427, 7.926, 10.776], [2.043, 5.073, 2.559], [9.256, 6.787, 0.775], [3.842, 5.219, 5.168], [10.09, 9.018, 10.394], [5.629, 10.854, 11.14], [3.19, 7.569, 1.142], [2.407, 9.891, 2.99], [6.262, 3.187, 5.687], [5.945, 7.441, 5.411], [0.985, 8.775, 8.261]]}}, "structure_relaxed_by_dft": {"cubic_cell_side_angstrom": 11.347, "positions_angstrom": {"Al": [[7.777, 7.48, 3.2], [1.489, 6.393, 6.543], [8.346, 4.008, 7.654], [11.25, 9.78, 3.652], [7.98, 5.284, 4.817], [9.938, 1.19, 7.579], [4.323, 0.819, 2.058], [2.66, 0.373, 10.661]], "B": [[6.227, 9.639, 7.013], [8.926, 3.106, 2.929], [6.56, 0.392, 5.54], [10.318, 7.15, 4.669], [11.135, 3.599, 7.949], [5.179, 4.233, 0.046], [0.589, 10.098, 0.729], [10.396, 5.337, 6.392], [10.587, 5.04, 2.638], [1.583, 8.951, 5.646], [3.023, 8.616, 9.963], [1.071, 1.649, 8.705]], "O": [[4.292, 2.513, 2.469], [2.259, 9.292, 9.063], [5.93, 4.474, 10.274], [0.947, 9.944, 2.164], [8.192, 5.066, 9.018], [1.317, 10.848, 11.316], [0.483, 5.268, 3.146], [4.269, 8.169, 9.614], [9.1, 1.864, 3.359], [7.35, 5.741, 2.964], [3.038, 1.365, 0.752], [6.952, 6.238, 5.825], [1.598, 9.798, 4.443], [10.886, 8.189, 4.105], [4.854, 3.979, 5.454], [9.881, 1.341, 5.865], [9.688, 7.379, 10.718], [2.013, 7.72, 5.502], [9.136, 4.901, 6.246], [5.676, 0.199, 1.223], [2.486, 8.284, 11.21], [11.286, 4.823, 7.277], [2.331, 6.22, 1.492], [6.524, 8.179, 4.103], [10.184, 5.736, 1.52], [10.966, 9.054, 9.051], [8.534, 7.844, 1.704], [0.112, 0.793, 8.284], [6.959, 9.653, 8.171], [3.402, 11.066, 3.008], [8.725, 9.812, 10.092], [6.699, 0.127, 10.095], [9.068, 6.743, 4.311], [0.978, 9.502, 6.747], [9.783, 4.162, 3.342], [10.793, 9.435, 0.405], [7.349, 3.681, 4.561], [6.583, 7.014, 10.025], [1.941, 3.665, 1.723], [5.681, 8.459, 6.595], [10.083, 10.924, 3.888], [5.727, 4.519, 1.276], [3.145, 8.495, 2.425], [0.88, 3.039, 8.436], [7.926, 5.586, 0.337], [1.11, 7.167, 8.029], [2.61, 5.152, 6.237], [9.849, 3.032, 7.996], [6.929, 3.279, 7.079], [8.586, 0.421, 8.27], [4.708, 7.15, 0.643], [2.193, 1.337, 9.35], [6.081, 9.253, 11.288], [7.75, 0.132, 4.911], [5.891, 1.571, 5.351], [3.093, 4.98, 3.693], [10.984, 6.378, 5.672], [4.528, 6.617, 5.061], [5.977, 10.786, 6.312], [4.122, 10.806, 10.557], [3.942, 3.717, 0.004], [8.082, 3.394, 1.866]], "Si": [[3.286, 2.896, 1.265], [9.203, 0.753, 4.544], [7.757, 10.714, 9.125], [7.228, 4.734, 1.721], [7.145, 5.522, 10.096], [5.432, 7.916, 10.712], [1.987, 5.056, 2.561], [9.182, 6.744, 0.75], [3.801, 5.166, 5.158], [10.046, 8.966, 10.364], [5.63, 10.826, 11.135], [3.19, 7.512, 1.119], [2.46, 9.826, 2.985], [6.228, 3.134, 5.616], [5.908, 7.388, 5.404], [0.979, 8.749, 8.232]]}}, "run_times": ["melt and quench on the learned potential PET-MAD-S 1.6 (with VASP's single points, to correct its pressure), 6 runs (98 to 101 atoms): 2,856 to 4,295 s each on 4 vCPUs (Intel Xeon).", "r²SCAN+rVV10 relaxation in VASP, 6 runs (98 to 101 atoms): 177 to 959 s each on 16 vCPUs (AMD EPYC, Intel Xeon).", "r²SCAN response to a field in VASP, 4 runs (98 to 101 atoms): 619 to 1,668 s each on 16 vCPUs (AMD EPYC, Intel Xeon).", "r²SCAN response to a field in VASP (again, by damped steps, as the Born charges had missed their sum rule), 2 runs (98 to 101 atoms): 1,639 to 2,380 s each on 16 vCPUs (AMD EPYC).", "r²SCAN+rVV10 force constants in VASP, 4 runs (98 to 101 atoms): 533 to 668 s each on 16 vCPUs (AMD EPYC).", "r²SCAN+rVV10 elastic constants in VASP, 6 runs (98 to 101 atoms): 648 to 1,191 s each on 16 vCPUs (AMD EPYC, Intel Xeon).", "HSE06 levels in VASP, 4 runs (98 to 101 atoms): 82 to 131 s each on 16 vCPUs (AMD EPYC, Intel Xeon).", "r²SCAN optical spectrum in VASP, 4 runs (98 to 101 atoms): 412 to 706 s each on 16 vCPUs (AMD EPYC, Intel Xeon)."]}